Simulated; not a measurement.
{"formula": "Y3PdGe3", "space_group": "C2/m", "property": "Bader charges", "method": {"name": "r²SCAN, with Bader's analysis of the density", "program": "our DFT code", "known_error": "In our tests on over 100 crystals, our DFT code's and VASP's mean charges of an element differed by 0.01 e in the median, and by about 0.3 e at most, in perchlorates, where our DFT code's match a calculation with all the electrons."}, "notes": ["Sites are numbered by element in the order of the structure's list, and are given only where an element's atoms differ by 0.05 e or more.", "A Bader charge is not an oxidation state: in a salt it's usually smaller, and in an alloy it also counts how the atoms share the space.", "Our own script averages the atoms' charges, and gives any maximum of the density on a bond between two like atoms of a non-metal or metalloid to those atoms.", "Electrons between the atoms, as in an electride, count as an atom's unless the density has a maximum there."], "values": {"mean_charges_e": {"Y": 1.6, "Pd": -0.97, "Ge": -1.28}, "charges_of_unlike_sites_e": {"Y1": 1.67, "Y2": 1.53, "Y3": 1.6, "Ge1": -0.72, "Ge2": -1.62, "Ge3": -1.5}, "mean_basin_volumes_Å3": {"Y": 16.5, "Pd": 22.0, "Ge": 26.1}}, "structure": {"cell": {"a": 10.676, "b": 4.287, "c": 13.925, "beta": 109.93}, "sites": [["Y", "4i", 0.0309, 0, 0.3795], ["Y", "4i", 0.1003, 0, 0.9227], ["Y", "4i", 0.2417, 0, 0.2274], ["Pd", "4i", 0.2561, 0, 0.6008], ["Ge", "4i", 0.3736, 0, 0.4527], ["Ge", "4i", 0.3758, 0, 0.9232], ["Ge", "4i", 0.4676, 0, 0.768]], "relaxed_in": "r²SCAN", "starting_structure": "a calculated one from the Alexandria database"}, "ground_state": {"method": "r²SCAN", "program": "our DFT code", "energy_above_hull_meV_per_atom": 2, "magnetic_order": "none"}, "run_times": {"this_property": ["Our DFT code, r²SCAN single point with Bader charges (14 atoms, 288 k-points): 23 s on 16 vCPUs (AMD EPYC)."]}}